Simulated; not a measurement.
{"material": "amorphous Si₀.₉Hf₀.₁O₂ on SiGe", "family": "amorphous insulators on silicon, germanium and other cubic channels", "design": {"channel": "SiGe", "host": "Si", "guest": "Hf", "share": 0.1, "nitrogen": 0}, "what": "one periodic stack of amorphous Si₀.₉Hf₀.₁O₂ and SiGe(001), with two interfaces", "formula": "Hf4Ge44O104Si84", "method": "A stack is periodic, with two abrupt interfaces on SiGe(001), and has no native oxide, interlayer, hydrogen or fixed charge. The insulator has just enough extra anions to take the electrons of the faces' cut bonds. The channel is an unstrained, ordered cell of eight atoms, and not a random alloy. The insulator was melted and quenched between the faces by the learned potential PET-MAD, with every mass set to 25 u, under restraints that keep the channel whole, its back bonds free of anions, the anions apart and the film unpolarised. Then r²SCAN relaxed it for up to about eight steps at one k-point, with the channel's inner planes held, and lined up the two sides by the potentials at their atoms. The insulator's edges are medians over 6 cells of the glass alone, which PET-MAD quenched and r²SCAN relaxed. They are from PBE0 with 1/ε∞ of exact exchange, in one snapshot of PET-MAD's zero-point and 300 K vibrations. The channel's edges are HSE06's at r²SCAN's lattice, with the valence edge raised as spin–orbit coupling raises r²SCAN's. The code is our DFT code, but for the channel's lattice and spin–orbit shift and the glass's ε∞, which are VASP's.", "check_against_measurements": {"summary": "This method failed its check, against internal photoemission from one group on 12 channels and photoemission from seven groups on silicon. Between channels, a change in the insulator's conduction edge over the channel's valence edge was 0.68 eV off (root mean square), where 0.5 was allowed and predicting no change gives 0.70. A change of insulator was 0.69 eV off for electrons, against 0.64, and 0.87 for holes, against 0.92. Without silica, both were about twice as far off as predicting no change. Against internal photoemission, the conduction edges of insulators other than silica lay 0.5 eV too low on silicon, on average, and 0.5 eV too high on germanium. Barriers for holes were 0.7 eV too high on average, and Al₂O₃'s and HfO₂'s on silicon 0.9 to 2.3 eV too high. Nine of the alloy channels weren't compared, SiGe among them. The channel's gap, which the barrier for electrons subtracts, is unchecked, as are the density, the permittivity and the bonds.", "properties": {}}, "caveats": ["The potential feels no long-range field, and it sets where the ions near the interface end up, and so the interface's dipole. Melting eight pairs again in r²SCAN moved their mean barriers by up to 0.7 eV, and the standard errors leave that out.", "A stack has a gap if r²SCAN gives it over 0.3 eV at its one k-point. The others are averaged in, and the mean is unsound if they are the majority.", "By our own rule, a cell is partly crystallised if its cations' strongest Bragg peak is over half a perfect crystal's. Glassy ones have 0.15 to 0.4 of it, and some lie between.", "The hybrid's gaps of these glasses can miss those of real films by about 2 eV either way. Silica's is 9.9 eV against a measured 8.9 (Afanas'ev and Stesmans, 2000)."], "this_stack": {"electron_barrier_ev": 2.637, "hole_barrier_ev": 5.615, "r2scan_gap_at_one_k_point_ev": 0.759}, "mean_of_all_stacks": {"electron_barrier_ev": 3.207, "hole_barrier_ev": 5.045, "percent_with_a_gap": 70.0}, "partly_crystallised": false, "strongest_bragg_peak_of_the_cations": 0.225, "mean_atom_of_the_channel_faces": {"bonds_to_insulator_anions": 2.062, "bonds_to_insulator_cations": 0.0, "bonds_along_the_face": 0.0, "share_with_under_four_bonds": 0.125}, "largest_force_left_ev_angstrom": 0.115, "quench_ps": 13.8, "structure_from_learned_potential": {"lattice_angstrom": [[11.106, 0.0, 0.0], [0.0, 11.106, 0.0], [0.0, 0.0, 33.277]], "sites_fractional": [["Si", 0.9677, 0.0181, 0.4263], ["Ge", 0.2129, 0.1841, 0.4131], ["Si", 0.9949, 0.4541, 0.4263], ["Ge", 0.2549, 0.7647, 0.4382], ["Si", 0.4889, 0.9652, 0.4266], ["Ge", 0.7518, 0.2852, 0.4174], ["Si", 0.4778, 0.5168, 0.4191], ["Ge", 0.8029, 0.7712, 0.4109], ["Si", 0.1178, 0.3553, 0.3776], ["Ge", 0.3914, 0.1074, 0.3784], ["Si", 0.1719, 0.8315, 0.373], ["Ge", 0.3531, 0.6429, 0.3746], ["Si", 0.614, 0.3991, 0.3762], ["Ge", 0.8637, 0.1324, 0.3771], ["Si", 0.6272, 0.8714, 0.3792], ["Ge", 0.9089, 0.6106, 0.3778], ["Si", 0.9957, 0.2447, 0.3339], ["Ge", 0.2535, 0.9967, 0.3343], ["Si", 0.0135, 0.7469, 0.3345], ["Ge", 0.2412, 0.4938, 0.3356], ["Si", 0.504, 0.2525, 0.3365], ["Ge", 0.7419, 0.0014, 0.3353], ["Si", 0.5032, 0.749, 0.3353], ["Ge", 0.7539, 0.5077, 0.3351], ["Si", 0.1223, 0.125, 0.292], ["Ge", 0.3778, 0.375, 0.292], ["Si", 0.1223, 0.625, 0.292], ["Ge", 0.3778, 0.875, 0.292], ["Si", 0.6223, 0.125, 0.292], ["Ge", 0.8778, 0.375, 0.292], ["Si", 0.6223, 0.625, 0.292], ["Ge", 0.8778, 0.875, 0.292], ["Si", 0.0027, 0.0, 0.2503], ["Ge", 0.2472, 0.25, 0.2503], ["Si", 0.0027, 0.5, 0.2503], ["Ge", 0.2472, 0.75, 0.2503], ["Si", 0.5027, 0.0, 0.2503], ["Ge", 0.7472, 0.25, 0.2503], ["Si", 0.5027, 0.5, 0.2503], ["Ge", 0.7472, 0.75, 0.2503], ["Si", 0.1223, 0.375, 0.2086], ["Ge", 0.3778, 0.125, 0.2086], ["Si", 0.1223, 0.875, 0.2086], ["Ge", 0.3778, 0.625, 0.2086], ["Si", 0.6223, 0.375, 0.2086], ["Ge", 0.8778, 0.125, 0.2086], ["Si", 0.6223, 0.875, 0.2086], ["Ge", 0.8778, 0.625, 0.2086], ["Si", 0.0027, 0.25, 0.1669], ["Ge", 0.2472, 0.0, 0.1669], ["Si", 0.0027, 0.75, 0.1669], ["Ge", 0.2472, 0.5, 0.1669], ["Si", 0.5027, 0.25, 0.1669], ["Ge", 0.7472, 0.0, 0.1669], ["Si", 0.5027, 0.75, 0.1669], ["Ge", 0.7472, 0.5, 0.1669], ["Si", 0.1223, 0.125, 0.1252], ["Ge", 0.3778, 0.375, 0.1252], ["Si", 0.1223, 0.625, 0.1252], ["Ge", 0.3778, 0.875, 0.1252], ["Si", 0.6223, 0.125, 0.1252], ["Ge", 0.8778, 0.375, 0.1252], ["Si", 0.6223, 0.625, 0.1252], ["Ge", 0.8778, 0.875, 0.1252], ["Si", 0.0053, 0.0033, 0.0848], ["Ge", 0.2422, 0.2546, 0.0815], ["Si", 0.9988, 0.506, 0.083], ["Ge", 0.246, 0.7455, 0.0814], ["Si", 0.4982, 0.0055, 0.084], ["Ge", 0.75, 0.2519, 0.0832], ["Si", 0.5034, 0.5013, 0.0851], ["Ge", 0.742, 0.7527, 0.0838], ["Si", 0.1131, 0.3818, 0.0399], ["Ge", 0.3811, 0.1356, 0.0411], ["Si", 0.1203, 0.8836, 0.0425], ["Ge", 0.3828, 0.6159, 0.0407], ["Si", 0.6044, 0.3653, 0.044], ["Ge", 0.8906, 0.1301, 0.043], ["Si", 0.6129, 0.876, 0.043], ["Ge", 0.8752, 0.6358, 0.0414], ["Si", 0.9976, 0.2574, 0.9969], ["Ge", 0.2738, 0.9849, 0.0011], ["Si", 0.9693, 0.7957, 0.0032], ["Ge", 0.262, 0.4775, 0.9976], ["Si", 0.5274, 0.1896, 0.9913], ["Ge", 0.7434, 0.0115, 0.0074], ["Si", 0.4766, 0.7667, 0.0012], ["Ge", 0.7304, 0.5012, 0.0107], ["O", 0.6351, 0.7505, 0.5157], ["O", 0.658, 0.1579, 0.0095], ["O", 0.2574, 0.7872, 0.8038], ["Si", 0.0411, 0.6851, 0.7211], ["Si", 0.8656, 0.4284, 0.6139], ["O", 0.6063, 0.3154, 0.8588], ["O", 0.9822, 0.0692, 0.546], ["O", 0.5874, 0.1081, 0.8914], ["O", 0.0882, 0.3123, 0.5292], ["O", 0.7897, 0.7935, 0.6621], ["Si", 0.1284, 0.1499, 0.839], ["O", 0.6522, 0.3356, 0.7114], ["Si", 0.3031, 0.4785, 0.7245], ["O", 0.1231, 0.5402, 0.5457], ["Si", 0.2535, 0.6655, 0.6604], ["O", 0.3112, 0.3499, 0.9691], ["Si", 0.872, 0.4403, 0.9399], ["O", 0.2917, 0.9754, 0.6868], ["O", 0.4961, 0.0679, 0.9638], ["O", 0.6426, 0.6766, 0.8902], ["O", 0.4637, 0.1476, 0.8261], ["O", 0.966, 0.872, 0.611], ["O", 0.0314, 0.9907, 0.9308], ["O", 0.5304, 0.611, 0.4531], ["O", 0.3664, 0.8562, 0.9911], ["O", 0.1243, 0.1345, 0.7086], ["O", 0.8463, 0.6526, 0.5339], ["O", 0.1802, 0.2818, 0.823], ["Si", 0.0635, 0.9614, 0.6307], ["O", 0.8757, 0.3765, 0.4359], ["O", 0.7117, 0.7938, 0.826], ["O", 0.2157, 0.5767, 0.9558], ["O", 0.8096, 0.4294, 0.6591], ["O", 0.1909, 0.625, 0.6187], ["O", 0.3765, 0.9829, 0.7773], ["Si", 0.88, 0.4712, 0.85], ["O", 0.5652, 0.1004, 0.5644], ["Hf", 0.2897, 0.5819, 0.8923], ["O", 0.7881, 0.4169, 0.8181], ["O", 0.1106, 0.0552, 0.4219], ["O", 0.7466, 0.8028, 0.5848], ["O", 0.9896, 0.1451, 0.8239], ["O", 0.1582, 0.7173, 0.6933], ["O", 0.7881, 0.0063, 0.6243], ["O", 0.9019, 0.357, 0.7274], ["O", 0.7686, 0.9885, 0.7012], ["Si", 0.3069, 0.2942, 0.6158], ["O", 0.0472, 0.7456, 0.9659], ["Si", 0.1047, 0.1985, 0.6652], ["O", 0.7521, 0.1887, 0.8123], ["O", 0.0874, 0.1937, 0.9655], ["O", 0.8878, 0.2918, 0.599], ["Si", 0.1539, 0.4164, 0.8415], ["Hf", 0.8674, 0.9491, 0.9193], ["O", 0.5355, 0.7095, 0.9608], ["Si", 0.3553, 0.3277, 0.4781], ["O", 0.0456, 0.1095, 0.632], ["O", 0.1427, 0.1524, 0.8877], ["O", 0.8367, 0.9746, 0.7976], ["Si", 0.8802, 0.0246, 0.5153], ["Si", 0.7179, 0.891, 0.7896], ["O", 0.4255, 0.4885, 0.9183], ["Si", 0.0853, 0.6324, 0.9392], ["O", 0.6701, 0.5221, 0.5082], ["Si", 0.1611, 0.9915, 0.7082], ["Si", 0.7654, 0.7747, 0.5374], ["O", 0.8103, 0.1979, 0.6763], ["O", 0.7249, 0.8167, 0.7475], ["O", 0.9354, 0.7844, 0.722], ["Si", 0.4906, 0.0705, 0.7852], ["O", 0.6025, 0.118, 0.6482], ["Si", 0.5821, 0.019, 0.9284], ["Si", 0.6445, 0.6429, 0.4816], ["O", 0.4575, 0.2644, 0.5048], ["O", 0.4058, 0.7174, 0.8911], ["O", 0.0503, 0.3313, 0.6704], ["O", 0.7567, 0.6874, 0.4543], ["O", 0.2795, 0.427, 0.5037], ["Hf", 0.5969, 0.151, 0.5041], ["O", 0.4239, 0.9963, 0.6207], ["Si", 0.1309, 0.5178, 0.5931], ["Si", 0.5138, 0.1074, 0.6085], ["O", 0.7784, 0.1305, 0.5245], ["O", 0.8325, 0.8886, 0.5175], ["O", 0.41, 0.404, 0.4401], ["Si", 0.5106, 0.2083, 0.8676], ["O", 0.0687, 0.4804, 0.4681], ["O", 0.678, 0.2406, 0.4608], ["O", 0.7178, 0.0135, 0.9501], ["Si", 0.759, 0.7199, 0.8646], ["O", 0.3839, 0.8716, 0.4374], ["O", 0.157, 0.9354, 0.7525], ["Si", 0.6848, 0.3176, 0.8178], ["O", 0.4035, 0.2586, 0.8962], ["Si", 0.7384, 0.0785, 0.6629], ["O", 0.4142, 0.3824, 0.729], ["Si", 0.3198, 0.9191, 0.6422], ["O", 0.2515, 0.0356, 0.9509], ["Si", 0.2214, 0.6515, 0.788], ["O", 0.2445, 0.2192, 0.6497], ["O", 0.8353, 0.0527, 0.8732], ["O", 0.9843, 0.5308, 0.9457], ["O", 0.1671, 0.4171, 0.7309], ["O", 0.0611, 0.932, 0.679], ["Si", 0.1351, 0.4374, 0.51], ["O", 0.5874, 0.3569, 0.7843], ["O", 0.5323, 0.3016, 0.9595], ["Si", 0.7896, 0.5158, 0.5369], ["O", 0.2372, 0.4055, 0.599], ["Hf", 0.9287, 0.2468, 0.5444], ["O", 0.5088, 0.1664, 0.7481], ["O", 0.8664, 0.4031, 0.5225], ["O", 0.7685, 0.4972, 0.5855], ["O", 0.4348, 0.2429, 0.6067], ["Si", 0.8068, 0.8456, 0.7079], ["O", 0.1959, 0.0263, 0.8242], ["O", 0.1982, 0.9318, 0.6149], ["O", 0.5545, 0.8877, 0.912], ["O", 0.2582, 0.229, 0.4621], ["O", 0.5464, 0.0212, 0.4672], ["O", 0.0148, 0.4493, 0.8343], ["O", 0.9954, 0.5559, 0.704], ["O", 0.6025, 0.9798, 0.7909], ["Si", 0.5387, 0.3098, 0.7415], ["O", 0.346, 0.7751, 0.6496], ["O", 0.8471, 0.6105, 0.8533], ["O", 0.1285, 0.6687, 0.8954], ["O", 0.3157, 0.5882, 0.757], ["O", 0.9245, 0.0593, 0.4704], ["O", 0.3131, 0.5425, 0.68], ["Si", 0.8536, 0.0915, 0.8267], ["O", 0.2262, 0.5501, 0.8262], ["O", 0.862, 0.4041, 0.8935], ["Si", 0.5317, 0.7433, 0.9124], ["Si", 0.1313, 0.0945, 0.932], ["O", 0.9995, 0.4927, 0.6116], ["Si", 0.0293, 0.4157, 0.7103], ["O", 0.2016, 0.4215, 0.8864], ["O", 0.9272, 0.8762, 0.4227], ["Si", 0.7907, 0.3311, 0.6946], ["O", 0.0901, 0.6625, 0.7671], ["O", 0.8955, 0.3275, 0.9704], ["O", 0.7495, 0.5003, 0.9577], ["Si", 0.8213, 0.8646, 0.6202], ["Si", 0.4161, 0.3531, 0.9339], ["O", 0.8659, 0.8831, 0.9845], ["Si", 0.2474, 0.9315, 0.791], ["O", 0.8431, 0.7968, 0.8946]]}, "structure_after_r2scan": {"lattice_angstrom": [[11.106, 0.0, 0.0], [0.0, 11.106, 0.0], [0.0, 0.0, 33.277]], "sites_fractional": [["Si", 0.9667, 0.0204, 0.4239], ["Ge", 0.2126, 0.1875, 0.4113], ["Si", 0.9931, 0.4555, 0.4237], ["Ge", 0.2567, 0.7675, 0.4334], ["Si", 0.4882, 0.968, 0.423], ["Ge", 0.7498, 0.2877, 0.4154], ["Si", 0.4779, 0.5157, 0.4172], ["Ge", 0.8007, 0.772, 0.4093], ["Si", 0.1178, 0.356, 0.3768], ["Ge", 0.3906, 0.1116, 0.3776], ["Si", 0.1658, 0.8401, 0.3715], ["Ge", 0.3546, 0.6387, 0.3749], ["Si", 0.6136, 0.4001, 0.375], ["Ge", 0.8608, 0.1349, 0.3758], ["Si", 0.6274, 0.8718, 0.3783], ["Ge", 0.9073, 0.6132, 0.3769], ["Si", 0.9954, 0.2457, 0.3332], ["Ge", 0.2532, 0.9992, 0.3333], ["Si", 0.0123, 0.7486, 0.3336], ["Ge", 0.2409, 0.4936, 0.3348], ["Si", 0.5036, 0.2534, 0.3357], ["Ge", 0.7421, 0.0, 0.3342], ["Si", 0.5019, 0.7481, 0.335], ["Ge", 0.7547, 0.5079, 0.3343], ["Si", 0.1223, 0.125, 0.292], ["Ge", 0.3778, 0.375, 0.292], ["Si", 0.1223, 0.625, 0.292], ["Ge", 0.3778, 0.875, 0.292], ["Si", 0.6223, 0.125, 0.292], ["Ge", 0.8778, 0.375, 0.292], ["Si", 0.6223, 0.625, 0.292], ["Ge", 0.8778, 0.875, 0.292], ["Si", 0.0027, 0.0, 0.2503], ["Ge", 0.2472, 0.25, 0.2503], ["Si", 0.0027, 0.5, 0.2503], ["Ge", 0.2472, 0.75, 0.2503], ["Si", 0.5027, 0.0, 0.2503], ["Ge", 0.7472, 0.25, 0.2503], ["Si", 0.5027, 0.5, 0.2503], ["Ge", 0.7472, 0.75, 0.2503], ["Si", 0.1223, 0.375, 0.2086], ["Ge", 0.3778, 0.125, 0.2086], ["Si", 0.1223, 0.875, 0.2086], ["Ge", 0.3778, 0.625, 0.2086], ["Si", 0.6223, 0.375, 0.2086], ["Ge", 0.8778, 0.125, 0.2086], ["Si", 0.6223, 0.875, 0.2086], ["Ge", 0.8778, 0.625, 0.2086], ["Si", 0.0027, 0.25, 0.1669], ["Ge", 0.2472, 0.0, 0.1669], ["Si", 0.0027, 0.75, 0.1669], ["Ge", 0.2472, 0.5, 0.1669], ["Si", 0.5027, 0.25, 0.1669], ["Ge", 0.7472, 0.0, 0.1669], ["Si", 0.5027, 0.75, 0.1669], ["Ge", 0.7472, 0.5, 0.1669], ["Si", 0.1223, 0.125, 0.1252], ["Ge", 0.3778, 0.375, 0.1252], ["Si", 0.1223, 0.625, 0.1252], ["Ge", 0.3778, 0.875, 0.1252], ["Si", 0.6223, 0.125, 0.1252], ["Ge", 0.8778, 0.375, 0.1252], ["Si", 0.6223, 0.625, 0.1252], ["Ge", 0.8778, 0.875, 0.1252], ["Si", 0.0049, 0.0033, 0.0845], ["Ge", 0.2438, 0.2524, 0.0812], ["Si", 0.9984, 0.505, 0.0828], ["Ge", 0.2447, 0.7452, 0.0812], ["Si", 0.4978, 0.004, 0.0832], ["Ge", 0.7484, 0.2535, 0.0828], ["Si", 0.5032, 0.5015, 0.0849], ["Ge", 0.7413, 0.7522, 0.0834], ["Si", 0.1095, 0.3763, 0.0394], ["Ge", 0.3766, 0.1287, 0.0393], ["Si", 0.1173, 0.8807, 0.0418], ["Ge", 0.3787, 0.6131, 0.0399], ["Si", 0.5947, 0.3585, 0.0431], ["Ge", 0.8866, 0.1278, 0.0419], ["Si", 0.6088, 0.871, 0.0414], ["Ge", 0.8744, 0.6331, 0.0404], ["Si", 0.9929, 0.2539, 0.9955], ["Ge", 0.2698, 0.9771, 0.999], ["Si", 0.9673, 0.7926, 0.0024], ["Ge", 0.2564, 0.4725, 0.9972], ["Si", 0.5224, 0.1871, 0.9908], ["Ge", 0.7365, 0.0101, 0.0067], ["Si", 0.4701, 0.7625, 0.9993], ["Ge", 0.7255, 0.496, 0.0115], ["O", 0.6322, 0.7558, 0.513], ["O", 0.6573, 0.1555, 0.0059], ["O", 0.249, 0.7874, 0.8015], ["Si", 0.0356, 0.6862, 0.7187], ["Si", 0.859, 0.4308, 0.6129], ["O", 0.5952, 0.308, 0.8585], ["O", 0.9796, 0.073, 0.5441], ["O", 0.5748, 0.0963, 0.8889], ["O", 0.0809, 0.3153, 0.5264], ["O", 0.7833, 0.7973, 0.6601], ["Si", 0.1205, 0.1496, 0.8374], ["O", 0.6465, 0.3363, 0.7107], ["Si", 0.2988, 0.4812, 0.7229], ["O", 0.1177, 0.5421, 0.5438], ["Si", 0.2479, 0.6676, 0.6584], ["O", 0.301, 0.3464, 0.9669], ["Si", 0.8656, 0.4424, 0.9406], ["O", 0.2827, 0.9778, 0.6841], ["O", 0.4923, 0.0632, 0.9628], ["O", 0.6352, 0.6701, 0.8873], ["O", 0.4544, 0.1446, 0.824], ["O", 0.9592, 0.8757, 0.6083], ["O", 0.0301, 0.9835, 0.9258], ["O", 0.5308, 0.6109, 0.4508], ["O", 0.3608, 0.8494, 0.9856], ["O", 0.1158, 0.1358, 0.7068], ["O", 0.8415, 0.6565, 0.5332], ["O", 0.1702, 0.2808, 0.8202], ["Si", 0.057, 0.9647, 0.6283], ["O", 0.875, 0.3768, 0.4339], ["O", 0.701, 0.7925, 0.8236], ["O", 0.2121, 0.5733, 0.9545], ["O", 0.8022, 0.431, 0.6579], ["O", 0.185, 0.6263, 0.6168], ["O", 0.3671, 0.9829, 0.7739], ["Si", 0.8719, 0.4722, 0.8495], ["O", 0.561, 0.1021, 0.5627], ["Hf", 0.2835, 0.5772, 0.893], ["O", 0.7775, 0.4141, 0.819], ["O", 0.1091, 0.0587, 0.4188], ["O", 0.7396, 0.8091, 0.5829], ["O", 0.9813, 0.1426, 0.8225], ["O", 0.1519, 0.7205, 0.6908], ["O", 0.783, 0.0109, 0.6227], ["O", 0.8973, 0.3601, 0.7259], ["O", 0.764, 0.9908, 0.6993], ["Si", 0.3003, 0.2957, 0.6141], ["O", 0.0489, 0.7466, 0.9651], ["Si", 0.0979, 0.2004, 0.6636], ["O", 0.7445, 0.1859, 0.8114], ["O", 0.0757, 0.1885, 0.9624], ["O", 0.8806, 0.2946, 0.5976], ["Si", 0.145, 0.4155, 0.8393], ["Hf", 0.8633, 0.944, 0.9192], ["O", 0.5289, 0.7, 0.9593], ["Si", 0.3515, 0.3296, 0.4764], ["O", 0.0395, 0.1128, 0.6297], ["O", 0.1385, 0.1509, 0.8858], ["O", 0.8281, 0.9742, 0.7959], ["Si", 0.8788, 0.0275, 0.5133], ["Si", 0.7097, 0.8907, 0.7879], ["O", 0.419, 0.4797, 0.9158], ["Si", 0.0808, 0.6311, 0.939], ["O", 0.6647, 0.5271, 0.5079], ["Si", 0.1527, 0.9928, 0.7062], ["Si", 0.7612, 0.7793, 0.5357], ["O", 0.8042, 0.2009, 0.675], ["O", 0.7187, 0.8178, 0.7452], ["O", 0.9295, 0.7849, 0.7193], ["Si", 0.4813, 0.0694, 0.7829], ["O", 0.597, 0.1201, 0.6464], ["Si", 0.5766, 0.0125, 0.9276], ["Si", 0.6426, 0.6457, 0.4798], ["O", 0.4556, 0.2664, 0.5023], ["O", 0.4006, 0.7118, 0.8892], ["O", 0.0437, 0.3334, 0.6683], ["O", 0.757, 0.6865, 0.453], ["O", 0.2752, 0.4287, 0.5018], ["Hf", 0.5932, 0.1523, 0.5015], ["O", 0.418, 0.9976, 0.6184], ["Si", 0.1246, 0.5192, 0.5913], ["Si", 0.5084, 0.1089, 0.6067], ["O", 0.7762, 0.1329, 0.5221], ["O", 0.8306, 0.8916, 0.5156], ["O", 0.4067, 0.4038, 0.4379], ["Si", 0.4996, 0.2002, 0.8667], ["O", 0.0655, 0.4841, 0.4659], ["O", 0.6766, 0.2417, 0.4591], ["O", 0.7134, 0.0105, 0.9481], ["Si", 0.7505, 0.7187, 0.8623], ["O", 0.3858, 0.8713, 0.4337], ["O", 0.1492, 0.9342, 0.7499], ["Si", 0.6761, 0.3134, 0.8182], ["O", 0.3917, 0.2507, 0.8946], ["Si", 0.7328, 0.0816, 0.6616], ["O", 0.4103, 0.3856, 0.7273], ["Si", 0.3128, 0.9211, 0.6399], ["O", 0.2469, 0.0348, 0.9493], ["Si", 0.2134, 0.651, 0.7865], ["O", 0.2372, 0.2212, 0.6478], ["O", 0.8279, 0.0482, 0.8724], ["O", 0.9783, 0.5322, 0.9465], ["O", 0.1628, 0.4188, 0.7284], ["O", 0.0528, 0.9348, 0.6764], ["Si", 0.1307, 0.4402, 0.5079], ["O", 0.5811, 0.3537, 0.7838], ["O", 0.5237, 0.2942, 0.957], ["Si", 0.7841, 0.5201, 0.5363], ["O", 0.2281, 0.405, 0.5972], ["Hf", 0.9228, 0.2502, 0.543], ["O", 0.4999, 0.167, 0.7461], ["O", 0.8593, 0.4065, 0.5216], ["O", 0.7621, 0.5007, 0.5847], ["O", 0.4279, 0.243, 0.6051], ["Si", 0.8012, 0.8479, 0.7061], ["O", 0.1875, 0.0271, 0.8212], ["O", 0.1914, 0.9338, 0.6123], ["O", 0.5517, 0.88, 0.9115], ["O", 0.2547, 0.2301, 0.4609], ["O", 0.5432, 0.0247, 0.4642], ["O", 0.0051, 0.4464, 0.8327], ["O", 0.9914, 0.5573, 0.7006], ["O", 0.5935, 0.9785, 0.7872], ["Si", 0.5325, 0.3102, 0.7409], ["O", 0.3398, 0.7772, 0.647], ["O", 0.8404, 0.6124, 0.8489], ["O", 0.1207, 0.6628, 0.8945], ["O", 0.3096, 0.5917, 0.7549], ["O", 0.9241, 0.0591, 0.4683], ["O", 0.3077, 0.545, 0.6782], ["Si", 0.8457, 0.0885, 0.8265], ["O", 0.2154, 0.5475, 0.8229], ["O", 0.8555, 0.4104, 0.8935], ["Si", 0.5263, 0.7361, 0.9112], ["Si", 0.1261, 0.0901, 0.9299], ["O", 0.9924, 0.4957, 0.6096], ["Si", 0.0246, 0.4177, 0.7085], ["O", 0.1963, 0.4185, 0.8835], ["O", 0.9262, 0.8789, 0.4189], ["Si", 0.7847, 0.3336, 0.6939], ["O", 0.0836, 0.662, 0.7644], ["O", 0.8908, 0.3277, 0.9699], ["O", 0.7427, 0.4999, 0.9582], ["Si", 0.8152, 0.8691, 0.6185], ["Si", 0.407, 0.3453, 0.9325], ["O", 0.8655, 0.8794, 0.9821], ["Si", 0.2388, 0.9314, 0.7887], ["O", 0.8338, 0.796, 0.8921]]}, "definitions": "The barrier for holes is the channel's valence edge less the insulator's, and that for electrons is the insulator's conduction edge less the channel's. By our own rule, the glass's valence edge passes over one filled level for every 20 anions, which in oxides usually puts it 0.2 to 0.7 eV under the highest, and with nitrogen can put it further. Its conduction edge passes over up to as many empty levels that are spread over fewer than ten atoms.", "run_times": ["r²SCAN and HSE06 on the channel's crystal in our DFT code (8 atoms): 40 s on 16 vCPUs (AMD EPYC).", "melt, quench and vibrations of the glass with PET-MAD, 6 runs (114 atoms): 2,569 to 2,647 s each on 4 vCPUs (AMD EPYC).", "r²SCAN relaxation of the glass in our DFT code, 6 runs (114 atoms): 123 to 323 s each on 16 vCPUs (AMD EPYC, Intel Xeon).", "levels of the glass in our DFT code, once with HSE06 and twice with dielectric-dependent PBE0, 6 runs (114 atoms): 223 to 369 s each on 16 vCPUs (AMD EPYC, Intel Xeon).", "melt and quench of the insulator on the channel with PET-MAD, 10 runs (236 atoms): 541 to 1,343 s each on 16 vCPUs (AMD EPYC, Intel Xeon).", "r²SCAN relaxation of the stack in our DFT code, 10 runs (236 atoms): 123 to 351 s each on 16 vCPUs (AMD EPYC, Intel Xeon)."]}